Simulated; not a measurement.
{"material": "amorphous Hf₇₄Zr₁₈La₈ oxynitride with 37% N", "family": "amorphous high-κ oxides", "design": {"base": "Hf", "second": "La", "second_percent": 8, "third": "Zr", "third_percent": 18, "fourth": null, "fourth_percent": 0, "nitrogen": 37}, "nominal_atomic_percent": {"Hf": 27.88, "La": 3.01, "N": 23.06, "O": 39.26, "Zr": 6.78}, "method": "One cell of this glass, which learned potentials quenched from the melt and DFT then relaxed. One cell's values scatter about the glass's. Springs kept the hot anions from pairing. So fast a quench leaves more disorder than a real glass has, and the composition may really crystallise or unmix. VASP then calculated the cells in r²SCAN+rVV10 at one k-point, without spin. A cell counts as relaxed if no force is over 0.15 eV/Å. A learned potential proposes how the ions follow a strain or a field, and directions in which it slides are pinned. That can leave one cell's modulus a fifth too high. The moduli are Voigt's averages, an upper bound. Neighbours are counted within 1.32 times the cation's usual distance to its three nearest anions, and their means are over the cations. The mean bond length averages each kind of bond's median. The formation energy is from the elements' crystals and molecules, whose runs had their own cutoff and k-meshes, with no correction. The electrons' responses are plain r²SCAN's. The spectrum is of independent electrons on a finer mesh, with the empty bands raised by HSE06's shift. Tauc's line is fitted where α is 30,000 to 200,000 per cm, and no gap is given where it ends well below the cells' lowest transitions. The index is at 633 nm, from ε∞ in a finite field, with that spectrum's dispersion.", "check_against_measurements": {"summary": "Against measurements on dense films and bulk glasses of oxides and oxynitrides, this method's mean error, and its root-mean-square error in a change, were: density 1% low and 5% (45 cases); Young's modulus 18% low and 21% (29 cases); index 1% high and 3% (34 cases); dielectric constant κ 3% low and 37% (76 cases); Tauc gap 13% low and 23% (31 cases, and 1 with no value). Over amorphous materials of all sorts, they were 1% high and 2% for 50 bond lengths, and 1% high and 13% for 53 coordination numbers. No formation energy or thermal conductivity was compared.", "properties": {"density": {"bar": "met", "least_change_taken_as_resolved": "12%"}, "Young's modulus": {"bar": "missed, with an error in a change of 21% (23% among films), against a bar of 11% and 64% for predicting no change", "least_change_taken_as_resolved": "26%"}, "refractive index": {"bar": "missed, with an error in a change of 4.1% among films, against a bar of 3.5% and 19% for predicting no change", "least_change_taken_as_resolved": "7%"}, "dielectric constant κ": {"bar": "missed, with an error in a change of 37% (45% among films), against a bar of 15% and 90% for predicting no change", "least_change_taken_as_resolved": "57%"}, "Tauc gap": {"bar": "missed, with an error in a change of 23%, against a bar of 9% and 39% for predicting no change", "least_change_taken_as_resolved": "26%"}, "mean bond length": {"bar": "missed, with an error in a change of 2.7% among films, against a bar of 2% and 22% for predicting no change", "least_change_taken_as_resolved": "4%"}, "mean coordination number": {"bar": "missed, with an error in a change of 13% (15% among films), against a bar of 10% and 69% for predicting no change", "least_change_taken_as_resolved": "17%"}}}, "atoms_in_the_cell": {"Hf": 28, "La": 3, "N": 23, "O": 40, "Zr": 7}, "density_g_per_cm3": 8.745, "youngs_modulus_gpa": 141.536, "mean_coordination": 5.974, "mean_bond_length_angstrom": 2.166, "formation_energy_ev_per_atom": -2.946, "bulk_modulus_gpa": 124.272, "shear_modulus_gpa": 54.014, "failures": [], "structure_from_the_learned_potential": {"cubic_cell_side_angstrom": 11.006, "positions_angstrom": {"Hf": [[7.477, 8.063, 1.438], [6.315, 2.778, 6.179], [6.834, 5.549, 4.004], [4.959, 5.238, 7.869], [1.463, 9.666, 0.056], [10.67, 2.661, 6.685], [10.996, 8.404, 7.964], [4.615, 7.337, 2.613], [3.829, 10.778, 6.515], [3.292, 7.736, 5.428], [6.137, 10.672, 3.916], [10.41, 10.572, 2.198], [10.372, 2.492, 0.547], [5.842, 5.487, 0.231], [2.976, 1.835, 0.716], [0.551, 2.511, 3.538], [2.617, 10.363, 3.014], [8.591, 5.056, 6.467], [9.331, 5.39, 1.602], [9.159, 8.021, 4.576], [6.246, 7.894, 6.142], [1.575, 5.343, 6.419], [8.272, 2.406, 3.707], [5.283, 1.33, 8.731], [10.336, 5.05, 9.106], [6.578, 2.251, 1.06], [3.037, 8.384, 8.436], [7.789, 7.227, 9.327]], "La": [[8.25, 10.605, 6.916], [3.924, 4.046, 3.385], [4.955, 9.659, 10.81]], "N": [[1.289, 9.81, 8.866], [10.598, 4.856, 7.026], [1.649, 7.383, 7.182], [3.808, 2.057, 9.869], [5.588, 5.455, 2.293], [5.952, 3.267, 8.245], [2.993, 8.395, 3.435], [10.511, 0.589, 6.922], [10.718, 0.15, 0.077], [0.817, 9.069, 1.898], [2.95, 10.77, 0.951], [2.708, 7.983, 10.44], [4.862, 1.428, 6.662], [10.112, 8.872, 6.282], [5.208, 6.92, 4.524], [7.937, 6.39, 0.271], [4.226, 10.209, 8.426], [0.967, 0.423, 3.584], [8.327, 6.839, 2.895], [3.086, 4.54, 7.461], [1.247, 2.455, 10.718], [4.452, 7.301, 7.218], [7.937, 6.76, 5.638]], "O": [[6.698, 3.748, 10.699], [1.403, 2.053, 7.815], [7.052, 1.02, 2.63], [6.049, 3.439, 4.225], [8.476, 1.817, 10.899], [9.927, 7.089, 9.091], [7.955, 3.642, 2.081], [2.912, 6.115, 1.99], [6.232, 4.941, 6.288], [7.317, 8.961, 10.425], [2.181, 9.812, 5.693], [4.961, 9.49, 5.556], [10.061, 2.778, 8.814], [5.442, 7.547, 0.707], [7.364, 9.31, 4.969], [7.292, 8.489, 7.79], [4.705, 2.66, 1.547], [7.249, 1.155, 5.135], [9.953, 2.135, 4.828], [10.875, 7.037, 4.185], [2.433, 6.025, 4.732], [1.141, 3.443, 5.263], [1.259, 5.102, 9.565], [10.696, 3.831, 2.21], [9.633, 4.283, 10.85], [8.676, 9.739, 1.397], [5.932, 9.155, 2.512], [0.28, 6.289, 1.187], [4.234, 0.279, 3.791], [8.328, 2.976, 6.901], [7.403, 0.941, 8.697], [9.812, 1.552, 2.365], [9.71, 9.969, 3.984], [2.266, 2.738, 2.475], [9.518, 10.121, 8.945], [8.272, 5.156, 8.533], [8.46, 4.297, 4.591], [6.19, 0.585, 10.903], [6.002, 6.314, 9.293], [3.896, 5.074, 10.441]], "Zr": [[1.234, 7.225, 2.829], [2.257, 6.087, 0.037], [2.422, 3.27, 9.061], [0.25, 0.62, 8.943], [7.867, 3.014, 9.09], [8.463, 10.76, 10.523], [0.207, 10.46, 5.403]]}}, "structure_relaxed_by_dft": {"cubic_cell_side_angstrom": 11.003, "positions_angstrom": {"Hf": [[7.486, 8.088, 1.441], [6.364, 2.824, 6.178], [6.766, 5.5, 3.993], [4.934, 5.235, 7.919], [1.471, 9.653, 0.059], [10.653, 2.662, 6.687], [10.973, 8.416, 7.961], [4.61, 7.355, 2.602], [3.853, 10.794, 6.505], [3.27, 7.739, 5.421], [6.134, 10.668, 3.953], [10.406, 10.563, 2.202], [10.4, 2.498, 0.524], [5.873, 5.505, 0.215], [3.018, 1.835, 0.711], [0.555, 2.504, 3.542], [2.634, 10.374, 3.014], [8.558, 5.064, 6.495], [9.321, 5.4, 1.603], [9.146, 8.008, 4.549], [6.239, 7.857, 6.14], [1.554, 5.347, 6.411], [8.333, 2.331, 3.672], [5.326, 1.321, 8.756], [10.339, 5.05, 9.127], [6.566, 2.259, 1.08], [3.033, 8.394, 8.428], [7.81, 7.252, 9.32]], "La": [[8.232, 10.609, 6.909], [3.807, 4.107, 3.399], [4.961, 9.659, 10.81]], "N": [[1.306, 9.807, 8.853], [10.585, 4.837, 7.04], [1.636, 7.387, 7.157], [3.783, 2.023, 9.825], [5.569, 5.47, 2.262], [5.988, 3.243, 8.252], [2.972, 8.391, 3.416], [10.506, 0.578, 6.93], [10.716, 0.19, 0.052], [0.81, 9.062, 1.875], [2.955, 10.761, 0.95], [2.717, 7.996, 10.434], [5.017, 1.353, 6.659], [10.114, 8.876, 6.248], [5.191, 6.895, 4.509], [7.928, 6.406, 0.266], [4.236, 10.183, 8.413], [0.956, 0.4, 3.582], [8.301, 6.832, 2.881], [3.092, 4.51, 7.402], [1.304, 2.566, 10.77], [4.429, 7.28, 7.202], [7.944, 6.743, 5.6]], "O": [[6.699, 3.745, 10.71], [1.399, 2.046, 7.796], [7.044, 0.999, 2.623], [5.802, 3.545, 4.321], [8.465, 1.818, 10.952], [9.933, 7.089, 9.089], [7.913, 3.654, 2.142], [2.901, 6.104, 1.953], [6.272, 4.998, 6.38], [7.327, 8.979, 10.413], [2.184, 9.798, 5.706], [4.939, 9.448, 5.55], [10.098, 2.787, 8.88], [5.466, 7.561, 0.709], [7.345, 9.303, 4.99], [7.3, 8.486, 7.765], [4.696, 2.716, 1.527], [7.27, 1.182, 5.1], [9.971, 2.081, 4.838], [10.85, 6.994, 4.155], [2.386, 6.033, 4.694], [1.13, 3.442, 5.257], [1.272, 5.139, 9.511], [10.674, 3.837, 2.237], [9.586, 4.272, 10.855], [8.684, 9.754, 1.378], [5.933, 9.173, 2.52], [0.255, 6.278, 1.154], [4.228, 0.274, 3.843], [8.375, 2.944, 6.969], [7.464, 0.914, 8.752], [9.85, 1.553, 2.353], [9.667, 9.98, 3.97], [2.267, 2.644, 2.505], [9.55, 10.051, 8.927], [8.288, 5.154, 8.558], [8.291, 4.147, 4.692], [6.118, 0.639, 10.874], [6.029, 6.354, 9.277], [3.932, 5.111, 10.295]], "Zr": [[1.221, 7.202, 2.803], [2.283, 6.079, 10.998], [2.427, 3.269, 9.038], [0.28, 0.594, 8.902], [7.917, 3.023, 9.14], [8.495, 10.76, 10.487], [0.201, 10.458, 5.388]]}}, "run_times": ["melt and quench on the learned potential PET-MAD-S 1.6 (with VASP's single points, to correct its pressure), 6 runs (98 to 101 atoms): 7,069 to 14,544 s each on 4 vCPUs (AMD EPYC).", "r²SCAN+rVV10 relaxation in VASP, 6 runs (98 to 101 atoms): 674 to 3,944 s each on 16 vCPUs (AMD EPYC).", "r²SCAN response to a field in VASP, 4 runs (98 to 101 atoms): 1,855 to 3,583 s each on 16 vCPUs (AMD EPYC, Intel Xeon).", "r²SCAN+rVV10 force constants in VASP, 4 runs (98 to 101 atoms): 828 to 904 s each on 16 vCPUs (AMD EPYC).", "r²SCAN+rVV10 elastic constants in VASP, 6 runs (98 to 101 atoms): 1,246 to 3,095 s each on 16 vCPUs (AMD EPYC, Intel Xeon).", "HSE06 levels in VASP, 4 runs (98 to 101 atoms): 261 to 529 s each on 16 vCPUs (AMD EPYC, Intel Xeon).", "r²SCAN optical spectrum in VASP, 4 runs (98 to 101 atoms): 681 to 1,295 s each on 16 vCPUs (AMD EPYC, Intel Xeon)."]}